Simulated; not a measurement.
{"material": "amorphous SiO₂/largely crystalline HfO₂ with an oxide layer of 75% Rb and 25% Ti", "family": "dipole layers between amorphous silica and largely crystalline hafnia", "design": {"dopant": "Ti", "codopant": "Rb", "share": 75}, "added_cations_1e14_per_cm2": {"Rb": 5.44, "Ti": 1.81}, "method": "Learned potentials made this structure. NEP89 quenched the two films, and PET-MAD relaxed them, and then, with every mass set to 25 u, melted the middle of the stack at 5000 K, held it at 3200 K for 4.5 ps, cooled it to 1400 K in 9 ps and then to 100 K, and relaxed it. r²SCAN at 500 eV (PAW, Γ point, dipole correction) then relaxed it for up to 12 steps, towards 0.12 eV/Å. Atoms tagged 0 stayed where the potentials put them, and those tagged 2 moved as one body. The undoped stacks' and crystalline oxides' values were calculated beforehand in the DFT code, with the same PAW files. A threshold shift is the vacuum step of a blank, which is the same stack with a layer of HfO₂, less this stack's.", "check_against_measurements": "This method missed its check: for six elements, differences between mean shifts were 0.32 V off, where 0.25 was allowed and predicting no change gives 0.44. That supports a large change's direction, and not its size. The other quantities are unchecked. No measured shift was compared for Rb. Measured with Ti alone, in other stacks: about +0.25 V for 1 nm of its oxide (Maeng et al., Applied Physics Letters 96, 082905, 2010).", "limits": "There is no silicon channel, gate metal or fixed charge, and the layer was put at the interface by hand. The potentials have no explicit long-range electrostatics. PET-MAD's energies favour large dipoles more than r²SCAN's do, so it probably exaggerates differences between layers. The slab's free faces can set its gap. The melt's height is fixed by an assumed volume for each oxide, which the added thickness mostly repeats.", "note": "This is one small glass. Its step scatters from glass to glass by 0.6 to 1.2 V, depending on the layer, so only the mean of many is a prediction. A state's shares are as the DFT code divides it among the atoms, and another division would give other shares.", "zero_of_the_shifts": "The blank only adds HfO₂ to HfO₂, which should shift nothing, yet its vacuum step lies 0.26 ± 0.05 V from that of the stack with no layer, for an unknown cause. So the zero of these shifts is unsure by about that much, and those from the blank were mostly more negative than the measured ones.", "threshold_shift_of_all_cells_V": {"mean": -1.564, "standard_error": 0.106, "cells": 126, "mean_from_the_stack_with_no_layer": -1.302}, "r2SCAN": {"vacuum_step_hafnia_less_silica_eV": 0.811, "slab_gap_eV": 3.532, "highest_filled_state_shares": {"Si": 0.0, "O": 0.95, "Hf": 0.04, "Ti": 0.0, "Rb": 0.0}, "lowest_empty_state_shares": {"Si": 0.19, "O": 0.59, "Hf": 0.01, "Ti": 0.11, "Rb": 0.1}, "threshold_shift_V": -2.319, "largest_force_left_eV_per_angstrom": 0.103, "dopants": {"Rb": {"effective_coordination_number": 5.8, "oxygen_bond_angstrom": 2.96, "share_of_its_oxygens_on_Si": 0.61, "share_of_its_oxygens_on_Hf": 0.45}, "Ti": {"effective_coordination_number": 4.3, "oxygen_bond_angstrom": 1.855, "share_of_its_oxygens_on_Si": 0.22, "share_of_its_oxygens_on_Hf": 0.78}}, "Si_O_Si_bridges": 47, "oxygens_on_one_Si": 4, "O_O_bonds": 0}, "structure_from_the_learned_potentials": {"cell_angstrom": [10.5, 10.5, 30.0], "elements": "Si O O O O O O Si O Si O O Si O Si Si O O O O O O O Si O Si Si Si O Si O O Si O Si O O O Si Si O O O O O O Si Si O O O O O O Si Si O O O O O Si Si O O O O Si O Si O Si O Hf Hf O Hf Hf Hf O O Hf Hf O O Hf Hf O Hf O O O O O O O Hf O Hf Hf O O O Hf O O O O O O Hf O O Hf O O O Hf O O O Hf O O O Hf O Hf O O O O O O O Hf Hf O Hf Hf O O O O O Ti O Ti O O Rb O O Rb Rb Rb O Rb Rb", "tags": "000101010101000101100110101010011100000101101001111000110010110010111110122221212221221211212122211112212211221111111222222112211121212112212111111111111111111", "positions_angstrom": [[4.192, 7.309, 6.608], [10.113, 2.678, 7.284], [5.676, 0.878, 5.486], [6.877, 3.121, 11.84], [7.445, 2.252, 6.992], [0.901, 9.61, 12.716], [2.158, 2.069, 6.763], [4.37, 6.038, 11.408], [2.629, 6.923, 6.381], [0.683, 0.64, 12.092], [1.363, 6.406, 8.709], [2.823, 5.522, 10.784], [7.486, 5.762, 8.943], [6.693, 7.176, 8.83], [5.198, 10.013, 6.306], [8.563, 0.294, 10.174], [8.448, 8.192, 6.742], [7.777, 5.152, 10.373], [1.382, 7.653, 11.061], [10.499, 6.681, 6.341], [5.989, 3.708, 5.619], [3.412, 2.722, 11.062], [1.672, 7.451, 13.834], [3.377, 1.341, 7.559], [9.888, 7.212, 12.668], [1.363, 6.176, 7.081], [9.151, 1.146, 14.266], [5.959, 2.256, 6.369], [3.616, 6.117, 12.951], [1.162, 3.162, 7.445], [6.44, 9.789, 7.327], [0.996, 1.616, 10.794], [1.454, 6.161, 10.316], [9.864, 10.432, 11.026], [8.837, 1.728, 7.589], [5.156, 6.067, 6.249], [8.263, 9.516, 9.145], [6.666, 4.734, 7.989], [5.213, 7.354, 9.446], [10.041, 5.587, 12.344], [4.788, 8.552, 5.702], [3.872, 3.017, 13.736], [5.031, 5.75, 9.882], [4.737, 2.256, 7.469], [7.263, 0.551, 11.114], [1.644, 3.34, 9.0], [6.424, 5.077, 6.395], [6.734, 1.564, 12.256], [9.386, 2.056, 15.579], [0.733, 1.591, 20.571], [7.62, 1.394, 13.607], [8.926, 6.031, 8.259], [8.643, 1.626, 9.197], [3.774, 10.405, 6.975], [3.658, 1.972, 12.514], [7.188, 4.702, 11.792], [4.245, 7.67, 8.206], [7.83, 5.786, 5.894], [4.678, 7.79, 10.955], [1.404, 4.589, 6.758], [8.574, 4.957, 12.728], [0.804, 8.048, 12.551], [8.938, 6.659, 6.749], [8.978, 0.225, 6.977], [10.252, 1.474, 13.124], [2.813, 1.052, 9.056], [0.081, 5.407, 10.816], [2.243, 2.25, 10.047], [2.42, 0.952, 12.699], [2.223, 5.879, 13.768], [5.855, 5.499, 12.23], [8.029, 9.513, 7.535], [9.534, 7.242, 18.948], [9.404, 1.595, 24.087], [4.156, 9.429, 22.986], [0.658, 7.99, 24.51], [5.905, 1.594, 24.087], [9.097, 0.375, 16.94], [9.404, 6.845, 24.086], [9.242, 9.775, 18.876], [2.406, 8.312, 22.693], [7.654, 9.432, 22.989], [2.406, 6.842, 24.083], [4.136, 9.811, 20.935], [0.652, 5.549, 24.452], [0.655, 4.178, 22.984], [9.242, 5.556, 20.2], [7.65, 5.551, 24.459], [2.487, 0.63, 20.39], [0.564, 9.541, 20.781], [7.656, 2.744, 24.513], [9.407, 1.767, 18.513], [5.906, 3.064, 22.698], [8.745, 4.486, 18.59], [7.656, 7.993, 24.514], [4.154, 7.99, 24.512], [7.654, 4.181, 22.987], [0.6, 9.911, 17.076], [7.609, 8.321, 19.311], [5.75, 0.462, 20.454], [7.745, 6.861, 20.737], [2.405, 3.062, 22.692], [4.153, 2.741, 24.512], [2.455, 0.406, 17.104], [7.65, 0.302, 24.462], [9.393, 0.342, 22.502], [5.969, 4.147, 18.834], [4.102, 1.911, 20.619], [0.658, 2.74, 24.511], [2.401, 0.338, 22.501], [2.295, 5.514, 20.299], [7.556, 9.606, 20.883], [4.209, 4.732, 20.75], [4.162, 3.168, 18.932], [2.536, 5.153, 15.181], [4.345, 10.331, 16.548], [1.801, 7.134, 19.369], [0.656, 9.428, 22.985], [9.404, 8.316, 22.698], [5.9, 0.341, 22.502], [0.652, 0.299, 24.454], [4.155, 4.179, 22.985], [2.402, 5.587, 22.5], [7.627, 1.645, 20.427], [2.416, 9.752, 18.829], [5.905, 6.842, 24.086], [5.899, 5.59, 22.5], [6.115, 5.575, 20.317], [0.553, 4.698, 20.748], [5.943, 9.625, 18.914], [4.156, 0.299, 24.457], [7.662, 4.312, 20.855], [5.906, 8.315, 22.698], [2.66, 1.748, 18.504], [9.393, 5.591, 22.501], [7.605, 2.799, 18.797], [9.502, 0.696, 20.373], [9.405, 3.066, 22.698], [2.405, 1.592, 24.084], [0.611, 8.715, 18.972], [4.155, 5.548, 24.456], [4.356, 3.314, 16.712], [6.087, 6.978, 18.908], [7.31, 1.54, 17.045], [0.839, 5.102, 13.234], [6.016, 0.134, 17.375], [2.716, 4.541, 18.659], [3.184, 3.336, 15.42], [9.176, 10.179, 14.928], [5.143, 1.208, 12.464], [3.93, 7.187, 17.344], [7.487, 9.489, 16.977], [2.108, 1.956, 15.797], [1.015, 9.357, 8.745], [6.815, 3.626, 15.24], [9.062, 7.587, 15.492], [5.607, 1.57, 18.675], [4.107, 9.17, 13.355], [0.436, 3.754, 17.263]]}, "structure_after_r2SCAN": {"cell_angstrom": [10.5, 10.5, 30.0], "elements": "Si O O O O O O Si O Si O O Si O Si Si O O O O O O O Si O Si Si Si O Si O O Si O Si O O O Si Si O O O O O O Si Si O O O O O O Si Si O O O O O Si Si O O O O Si O Si O Si O Hf Hf O Hf Hf Hf O O Hf Hf O O Hf Hf O Hf O O O O O O O Hf O Hf Hf O O O Hf O O O O O O Hf O O Hf O O O Hf O O O Hf O O O Hf O Hf O O O O O O O Hf Hf O Hf Hf O O O O O Ti O Ti O O Rb O O Rb Rb Rb O Rb Rb", "tags": "000101010101000101100110101010011100000101101001111000110010110010111110122221212221221211212122211112212211221111111222222112211121212112212111111111111111111", "positions_angstrom": [[4.192, 7.309, 6.608], [10.113, 2.678, 7.284], [5.676, 0.878, 5.486], [6.695, 3.164, 11.651], [7.445, 2.252, 6.992], [0.762, 9.618, 12.704], [2.158, 2.069, 6.763], [4.345, 6.082, 11.419], [2.629, 6.923, 6.381], [0.54, 0.662, 12.128], [1.363, 6.406, 8.709], [2.802, 5.57, 10.788], [7.486, 5.762, 8.943], [6.693, 7.176, 8.83], [5.198, 10.013, 6.306], [8.445, 0.313, 10.18], [8.448, 8.192, 6.742], [7.766, 5.204, 10.382], [1.297, 7.666, 11.047], [10.499, 6.681, 6.341], [5.989, 3.708, 5.619], [3.259, 2.755, 11.093], [1.602, 7.492, 13.784], [3.377, 1.341, 7.559], [9.8, 7.189, 12.636], [1.363, 6.176, 7.081], [8.91, 1.234, 14.213], [5.959, 2.256, 6.369], [3.577, 6.16, 12.954], [1.162, 3.162, 7.445], [6.44, 9.789, 7.327], [0.913, 1.502, 10.728], [1.417, 6.172, 10.321], [9.67, 10.466, 11.124], [8.837, 1.728, 7.589], [5.156, 6.067, 6.249], [8.263, 9.516, 9.145], [6.666, 4.734, 7.989], [5.213, 7.354, 9.446], [9.984, 5.568, 12.314], [4.788, 8.552, 5.702], [3.68, 3.046, 13.758], [5.011, 5.758, 9.889], [4.737, 2.256, 7.469], [7.056, 0.587, 10.981], [1.644, 3.34, 9.0], [6.424, 5.077, 6.395], [6.547, 1.62, 12.128], [8.982, 2.171, 15.52], [0.133, 1.783, 20.479], [7.445, 1.509, 13.451], [8.926, 6.031, 8.259], [8.643, 1.626, 9.197], [3.774, 10.405, 6.975], [3.493, 2.006, 12.543], [7.131, 4.712, 11.768], [4.245, 7.67, 8.206], [7.83, 5.786, 5.894], [4.673, 7.813, 10.946], [1.404, 4.589, 6.758], [8.533, 4.89, 12.697], [0.696, 8.06, 12.532], [8.938, 6.659, 6.749], [8.978, 0.225, 6.977], [10.121, 1.521, 13.153], [2.813, 1.052, 9.056], [0.044, 5.4, 10.783], [2.166, 2.214, 10.049], [2.261, 0.982, 12.724], [2.157, 5.931, 13.744], [5.829, 5.549, 12.237], [8.029, 9.513, 7.535], [8.934, 7.429, 18.864], [8.789, 1.818, 24.014], [3.541, 9.651, 22.913], [0.042, 8.212, 24.437], [5.29, 1.816, 24.014], [8.514, 0.528, 16.881], [8.789, 7.067, 24.012], [8.63, 9.956, 18.787], [1.791, 8.534, 22.62], [7.039, 9.654, 22.916], [1.791, 7.064, 24.01], [3.54, 9.998, 20.848], [0.037, 5.771, 24.379], [0.04, 4.4, 22.911], [8.646, 5.745, 20.12], [7.035, 5.774, 24.386], [1.892, 0.818, 20.32], [-0.054, 9.738, 20.705], [7.041, 2.966, 24.44], [8.81, 1.936, 18.436], [5.29, 3.286, 22.624], [8.172, 4.665, 18.505], [7.041, 8.215, 24.44], [3.54, 8.212, 24.438], [7.039, 4.404, 22.914], [0.034, 10.066, 17.025], [7.014, 8.485, 19.253], [5.165, 0.631, 20.38], [7.146, 7.052, 20.66], [1.79, 3.284, 22.619], [3.538, 2.963, 24.438], [1.897, 0.542, 17.044], [7.035, 0.524, 24.388], [8.778, 0.565, 22.429], [5.38, 4.321, 18.786], [3.506, 2.098, 20.557], [0.043, 2.962, 24.438], [1.786, 0.56, 22.428], [1.694, 5.691, 20.229], [6.946, 9.799, 20.803], [3.606, 4.917, 20.687], [3.588, 3.334, 18.892], [2.391, 5.272, 15.183], [3.77, 10.466, 16.455], [1.189, 7.311, 19.311], [0.041, 9.65, 22.912], [8.789, 8.538, 22.625], [5.285, 0.563, 22.428], [0.037, 0.521, 24.381], [3.54, 4.401, 22.911], [1.787, 5.81, 22.427], [7.034, 1.842, 20.359], [1.833, 9.915, 18.768], [5.29, 7.064, 24.013], [5.284, 5.813, 22.426], [5.507, 5.763, 20.251], [-0.05, 4.895, 20.666], [5.382, 9.801, 18.817], [3.541, 0.521, 24.384], [7.069, 4.518, 20.771], [5.291, 8.537, 22.625], [2.083, 1.908, 18.42], [8.778, 5.814, 22.427], [7.021, 2.99, 18.737], [8.903, 0.884, 20.305], [8.79, 3.288, 22.625], [1.79, 1.815, 24.011], [0.009, 8.9, 18.913], [3.54, 5.77, 24.383], [3.918, 3.347, 16.702], [5.474, 7.16, 18.843], [6.746, 1.721, 16.943], [0.812, 5.117, 13.17], [5.444, 0.315, 17.292], [2.147, 4.719, 18.584], [2.811, 3.386, 15.388], [8.801, 10.272, 14.865], [4.975, 1.253, 12.414], [3.298, 7.442, 17.367], [6.895, 9.675, 16.815], [1.623, 2.098, 15.713], [0.94, 9.418, 8.888], [6.377, 3.709, 15.119], [8.679, 7.72, 15.49], [5.031, 1.73, 18.605], [4.037, 9.221, 13.5], [-0.07, 3.824, 17.285]]}, "run_times": ["melt and quench of 2 cells with the learned potential PET-MAD, 64 runs (159 atoms): 2,963 to 5,869 s each on 4 vCPUs (AMD EPYC, Intel Xeon).", "r²SCAN relaxation, 126 runs (159 atoms): 98 to 1,283 s each on 16 vCPUs (AMD EPYC, Intel Xeon).", "HSE06 single point, 4 runs (159 atoms): 597 to 708 s each on 16 vCPUs (AMD EPYC)."]}